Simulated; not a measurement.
{"formula": "Ge2SiS4", "space_group": "P2_1/c", "property": "surface energy and band edges", "of": {"face": "(1 1 0)", "termination": "GeS, with S at 0.37 Å beneath it as cut"}, "method": {"name": "r²SCAN+rVV10 on a slab, with HSE06 for the band edges that are marked so", "program": "dft", "known_error": "In our tests on ten faces, ionisation energies were on average 0.4 eV off in HSE06 and 0.8 in r²SCAN, and up to 1.1 and 1.7 too low (MgO), and seven faces' affinities 0.3 and 0.4 eV off on average, and up to 0.9 and 1.2; the surface energy is untested."}, "notes": ["Layers, chains or molecules can stay where the learned potential left them, with forces under the limit, so the outer atoms' moves are unsure.", "The cut breaks only long contacts, 1.7 Ge–S (3.01 Å) per nm², for the two new faces together.", "The slab is bare and stoichiometric. A learned potential (PET-OMat) chose its cut and starting positions, from which r²SCAN+rVV10 relaxed it, with its middle held. A reconstruction may have been missed.", "The remaining notes are on the crystal's structure and ground state.", "The gap in r²SCAN+rVV10 is typically 20 to 30% too narrow, by our tests."], "values": {"surface_energy_J_per_m2": 0.17, "ionisation_energy_eV": 5.94, "electron_affinity_eV": 3.45, "ionisation_energy_hse06_eV": 6.2, "electron_affinity_hse06_eV": 3.16, "gap_at_face_eV": 2.5, "tensile_surface_stress_averaged_over_directions_N_per_m": 0.0, "outer_atoms_move_out_from_slab_middle_A": {"S": -0.02, "Ge": -0.09}}, "structure": {"cell": {"a": 8.015, "b": 8.38, "c": 10.923, "beta": 117.37}, "sites": [["Ge", "4e", 0.0347, 0.1679, 0.2803], ["Ge", "4e", 0.4754, 0.747, 0.9026], ["Si", "4e", 0.1997, 0.7179, 0.5298], ["S", "4e", 0.0659, 0.1902, 0.6043], ["S", "4e", 0.1939, 0.6237, 0.7101], ["S", "4e", 0.2487, 0.5411, 0.4064], ["S", "4e", 0.4319, 0.6296, 0.0857]], "relaxed_in": "r²SCAN+rVV10", "starting_structure": "a guess, made by putting other elements into another crystal's structure, and relaxing or resizing it with learned potentials", "slab": {"atoms": 84, "thickness_A": 16.3, "surface_cell": {"a": 10.92, "b": 11.6, "gamma": 108.5}}}, "ground_state": {"method": "r²SCAN+rVV10", "program": "dft", "energy_above_hull_meV_per_atom": 56, "magnetic_order": "none"}, "run_times": {"this_property": ["The learned potential PET-OMat, first guess at the structure, which DFT may not use (28 atoms): 8 s on 4 vCPUs (AMD EPYC).", "The learned potential PET-OMat, screening and relaxations of candidate slabs, 4 runs: from 1.7 min (at most 128 atoms, 1 face) to 7.2 min (at most 128 atoms, 13 faces) on 16 vCPUs (Intel Xeon), summing to 15 min.", "r²SCAN+rVV10 relaxation in a fixed cell, 6 runs (4 k-points, cell with vacuum): from 28 s (84 atoms, 5 steps) to 62 s (84 atoms, 6 steps) on 16 vCPUs (Intel Xeon), summing to 4.3 min.", "r²SCAN+rVV10 single point, 12 runs: from 6 s (28 atoms, 18 k-points) to 43 s (84 atoms, 6 k-points, cell with vacuum) on 16 vCPUs (Intel Xeon), summing to 4.6 min.", "r²SCAN+rVV10 single point with band energies, 4 runs: from 12 s (28 atoms, 20 k-points, bands at 1 k-point) to 2.1 min (84 atoms, 6 k-points, bands at 14 k-points, cell with vacuum) on 16 vCPUs (Intel Xeon), summing to 5.1 min.", "r²SCAN+rVV10 single point with band energies (28 atoms, 12 k-points, bands at 1 k-point): 18 s on 4 vCPUs (Intel Xeon).", "HSE06 single point with band energies (28 atoms, 20 k-points, bands at 3 k-points): 37 s on 32 vCPUs (AMD EPYC).", "HSE06 single point, 3 runs (56 atoms, 4 k-points, cell with vacuum): 99 s to 3.2 min each on 16 vCPUs (Intel Xeon), summing to 7.8 min.", "Together these used 10 vCPU-hours.", "These runs were for 3 cuts of its faces together."]}}